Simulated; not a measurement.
{"material": "amorphous SiO₂/largely crystalline HfO₂ with an oxide layer of 50% Lu and 50% Pm", "family": "dipole layers between amorphous silica and largely crystalline hafnia", "design": {"dopant": "Lu", "codopant": "Pm", "share": 50}, "added_cations_1e14_per_cm2": {"Lu": 3.63, "Pm": 3.63}, "method": "Learned potentials made this structure. NEP89 quenched the two films, and PET-MAD relaxed them, and then, with every mass set to 25 u, melted the middle of the stack at 5000 K, held it at 3200 K for 4.5 ps, cooled it to 1400 K in 9 ps and then to 100 K, and relaxed it. r²SCAN in our DFT code at 500 eV (PAW, Γ point, dipole correction) then relaxed it for up to 12 steps, towards 0.12 eV/Å. Atoms tagged 0 stayed where the potentials put them, and those tagged 2 moved as one body. The undoped stacks' and crystalline oxides' values were calculated beforehand in our DFT code, with the same PAW files. A threshold shift is the vacuum step of a blank, which is the same stack with a layer of HfO₂, less this stack's. The learned potential is poor for open 4f shells, so it melted La in place of Pm, and only the DFT relaxation tells the two apart. There Pm is trivalent, with its 4f electrons held in the core, so their levels are left out of the gap.", "check_against_measurements": "This method missed its check: for six elements, differences between mean shifts were 0.32 V off, where 0.25 was allowed and predicting no change gives 0.44. That supports a large change's direction, and not its size. The other quantities are unchecked. No measured shift was compared for Lu. No measured shift was compared for Pm.", "limits": "There is no silicon channel, gate metal or fixed charge, and the layer was put at the interface by hand. The potentials have no explicit long-range electrostatics. PET-MAD's energies favour large dipoles more than r²SCAN's do, so it probably exaggerates differences between layers. The slab's free faces can set its gap. The melt's height is fixed by an assumed volume for each oxide, which the added thickness mostly repeats.", "note": "This is one small glass. Its step scatters from glass to glass by 0.6 to 1.2 V, depending on the layer, so only the mean of many is a prediction. A state's shares are as our DFT code divides it among the atoms, and another division would give other shares.", "caution": "Some of these results are doubtful; see the notes after them.", "zero_of_the_shifts": "The blank only adds HfO₂ to HfO₂, which should shift nothing, yet its vacuum step lies 0.26 ± 0.05 V from that of the stack with no layer, for an unknown cause. So the zero of these shifts is unsure by about that much, and those from the blank were mostly more negative than the measured ones.", "threshold_shift_of_all_cells_V": {"mean": -0.48, "standard_error": 0.073, "cells": 127, "mean_from_the_stack_with_no_layer": -0.215}, "r2SCAN": {"vacuum_step_hafnia_less_silica_eV": 0.12, "slab_gap_eV": 3.478, "highest_filled_state_shares": {"Si": 0.0, "O": 0.95, "Hf": 0.04, "Lu": 0.0, "Pm": 0.01}, "lowest_empty_state_shares": {"Si": 0.21, "O": 0.65, "Hf": 0.01, "Lu": 0.11, "Pm": 0.02}, "threshold_shift_V": -1.985, "largest_force_left_eV_per_angstrom": 0.142, "dopants": {"Lu": {"effective_coordination_number": 4.68, "oxygen_bond_angstrom": 2.175, "share_of_its_oxygens_on_Si": 0.84, "share_of_its_oxygens_on_Hf": 0.16}, "Pm": {"effective_coordination_number": 6.06, "oxygen_bond_angstrom": 2.381, "share_of_its_oxygens_on_Si": 0.55, "share_of_its_oxygens_on_Hf": 0.55}}, "Si_O_Si_bridges": 39, "oxygens_on_one_Si": 18, "O_O_bonds": 0}, "structure_from_the_learned_potentials": {"cell_angstrom": [10.5, 10.5, 29.0], "elements": "Si O O O O Si O Si O O O O O O O O Si O O O O Si Si O Si Si Si Si O O O O O O O O O Si O O O Si Si O O O Si O Si Si Si Si O O Si O O O O O O O Si Si O O Si Si O Si O O O O O O O Hf O O O O O O Hf Hf Hf Hf Hf Hf Hf O O Hf Hf Hf Hf Hf Hf Hf Hf Hf Hf O O O O O Hf O O O Hf O O Hf O O O O O O O O O O O O O Hf O O Hf O O O O O Hf O O O O O O Lu O Lu O O Lu Pm O O O O Pm O Lu O O O Pm Pm", "tags": "00000110011001011111111110001000100000011011111001110100100101001111111022111212111212111222212111111221221221112122111222122212221122221112211211111111111111111111", "positions_angstrom": [[9.438, 1.567, 7.202], [3.667, 6.087, 7.361], [10.252, 8.343, 5.581], [7.912, 2.169, 7.355], [0.241, 3.894, 8.483], [1.292, 8.439, 11.384], [9.111, 3.207, 16.011], [0.986, 3.529, 7.11], [6.335, 0.138, 7.116], [4.401, 5.439, 11.857], [4.522, 9.584, 13.169], [3.45, 8.221, 8.885], [4.907, 9.695, 5.225], [0.751, 2.011, 10.863], [9.073, 8.654, 8.081], [0.542, 5.325, 13.942], [0.001, 6.87, 13.823], [6.139, 1.652, 11.548], [8.974, 3.32, 10.128], [3.787, 5.362, 14.55], [1.023, 10.011, 11.711], [5.45, 6.216, 10.886], [9.099, 2.3, 14.636], [2.901, 8.252, 11.476], [9.973, 4.783, 9.592], [6.342, 1.71, 7.472], [2.511, 9.424, 8.295], [1.383, 8.343, 5.785], [8.239, 0.979, 14.775], [2.467, 2.821, 7.232], [5.47, 8.047, 7.165], [5.261, 2.635, 6.655], [6.161, 6.202, 13.773], [9.355, 0.16, 6.421], [1.267, 4.969, 6.436], [10.402, 2.577, 6.346], [9.43, 6.233, 8.821], [3.481, 10.419, 5.636], [10.253, 1.352, 8.596], [2.027, 10.473, 9.442], [5.239, 6.31, 9.301], [2.72, 5.62, 6.115], [4.353, 8.988, 11.708], [0.195, 5.016, 10.978], [5.769, 1.755, 9.008], [7.059, 10.193, 9.91], [1.839, 0.697, 10.915], [7.583, 8.795, 5.836], [6.082, 9.27, 6.301], [5.833, 0.706, 10.261], [8.154, 9.858, 11.046], [9.65, 7.79, 9.322], [2.229, 6.995, 5.351], [9.073, 0.716, 10.937], [9.071, 9.065, 6.492], [2.196, 9.582, 5.066], [4.652, 10.119, 10.55], [1.453, 8.596, 7.391], [3.56, 4.339, 5.448], [8.728, 8.328, 10.591], [3.37, 10.364, 7.277], [0.661, 8.034, 9.904], [4.518, 7.212, 8.174], [3.714, 2.834, 6.135], [8.781, 3.268, 13.307], [0.586, 7.68, 15.075], [1.69, 1.963, 14.851], [4.924, 5.18, 13.435], [3.06, 1.331, 11.667], [9.82, 1.858, 10.077], [6.933, 5.586, 11.186], [3.457, 1.497, 5.205], [0.336, 9.855, 21.907], [3.841, 2.082, 22.116], [3.871, 8.873, 18.087], [0.165, 1.963, 14.203], [7.431, 8.648, 17.566], [7.339, 0.609, 23.496], [5.644, 3.697, 13.358], [7.335, 9.855, 21.909], [8.89, 6.737, 13.901], [3.899, 2.771, 18.565], [1.942, 3.414, 20.252], [5.587, 7.016, 23.927], [7.41, 4.709, 19.886], [3.839, 0.608, 23.495], [9.04, 2.553, 18.177], [5.702, 7.807, 18.317], [2.365, 7.352, 18.739], [2.087, 8.446, 22.392], [9.088, 3.2, 22.412], [9.086, 4.574, 23.881], [2.089, 1.759, 23.931], [8.899, 7.358, 18.583], [5.588, 8.446, 22.392], [0.56, 9.973, 19.606], [1.884, 2.437, 18.397], [5.693, 2.199, 17.709], [4.056, 5.445, 16.56], [3.709, 4.517, 19.747], [4.054, 10.088, 19.794], [7.337, 5.866, 23.506], [3.837, 5.866, 23.506], [5.408, 8.547, 20.214], [9.087, 7.015, 23.927], [5.586, 9.82, 23.859], [5.394, 0.748, 19.098], [2.085, 4.574, 23.88], [5.589, 3.198, 22.412], [2.537, 4.599, 17.799], [5.589, 3.86, 20.275], [10.466, 1.205, 18.684], [0.337, 5.865, 23.505], [2.454, 0.561, 14.725], [3.836, 4.606, 21.927], [0.338, 0.609, 23.495], [7.045, 6.474, 18.994], [0.178, 3.825, 18.25], [9.445, 8.778, 19.937], [0.336, 4.607, 21.925], [5.587, 4.574, 23.88], [7.338, 4.608, 21.926], [2.153, 8.719, 20.269], [0.338, 2.084, 22.116], [9.09, 9.818, 23.86], [2.086, 7.015, 23.925], [2.198, 5.952, 20.226], [3.838, 7.33, 22.11], [0.337, 7.329, 22.108], [9.088, 8.445, 22.392], [9.119, 5.93, 20.09], [8.976, 3.318, 20.171], [2.09, 3.198, 22.412], [9.089, 1.758, 23.934], [7.337, 7.329, 22.109], [7.34, 2.084, 22.117], [7.66, 1.209, 17.661], [7.311, 3.699, 18.135], [0.413, 5.02, 19.902], [5.59, 1.758, 23.934], [2.089, 9.821, 23.86], [0.451, 6.593, 18.514], [2.569, 6.922, 16.69], [3.833, 9.854, 21.907], [4.291, 6.218, 18.728], [7.208, 3.47, 11.889], [1.062, 9.025, 17.914], [0.658, 3.699, 12.644], [2.354, 0.682, 19.361], [8.992, 6.166, 16.912], [7.199, 10.376, 16.209], [0.642, 5.33, 16.402], [7.658, 9.508, 12.509], [1.6, 2.383, 16.393], [2.382, 3.01, 13.827], [5.425, 0.976, 16.123], [7.325, 5.235, 15.779], [5.486, 7.778, 11.425], [7.481, 7.398, 12.567], [0.504, 7.547, 12.444], [5.582, 6.748, 16.522], [5.338, 3.912, 16.484], [4.449, 1.421, 13.523], [2.219, 9.06, 15.909]]}, "structure_after_r2SCAN": {"cell_angstrom": [10.5, 10.5, 29.0], "elements": "Si O O O O Si O Si O O O O O O O O Si O O O O Si Si O Si Si Si Si O O O O O O O O O Si O O O Si Si O O O Si O Si Si Si Si O O Si O O O O O O O Si Si O O Si Si O Si O O O O O O O Hf O O O O O O Hf Hf Hf Hf Hf Hf Hf O O Hf Hf Hf Hf Hf Hf Hf Hf Hf Hf O O O O O Hf O O O Hf O O Hf O O O O O O O O O O O O O Hf O O Hf O O O O O Hf O O O O O O Lu O Lu O O Lu Pm O O O O Pm O Lu O O O Pm Pm", "tags": "00000110011001011111111110001000100000011011111001110100100101001111111022111212111212111222212111111221221221112122111222122212221122221112211211111111111111111111", "positions_angstrom": [[9.438, 1.567, 7.202], [3.667, 6.087, 7.361], [10.252, 8.343, 5.581], [7.912, 2.169, 7.355], [0.241, 3.894, 8.483], [1.344, 8.509, 11.326], [9.449, 3.57, 15.817], [0.986, 3.529, 7.11], [6.335, 0.138, 7.116], [4.548, 5.419, 11.842], [4.48, 9.634, 13.219], [3.45, 8.221, 8.885], [4.907, 9.695, 5.225], [0.849, 2.081, 10.807], [9.073, 8.654, 8.081], [0.773, 5.517, 13.911], [0.16, 7.031, 13.789], [6.266, 1.671, 11.531], [9.038, 3.372, 10.125], [3.99, 5.556, 14.486], [1.101, 10.078, 11.695], [5.549, 6.25, 10.882], [9.472, 2.615, 14.494], [2.948, 8.282, 11.468], [9.996, 4.809, 9.577], [6.342, 1.71, 7.472], [2.511, 9.424, 8.295], [1.383, 8.343, 5.785], [8.746, 1.217, 14.597], [2.467, 2.821, 7.232], [5.47, 8.047, 7.165], [5.261, 2.635, 6.655], [6.449, 6.066, 13.688], [9.355, 0.16, 6.421], [1.267, 4.969, 6.436], [10.402, 2.577, 6.346], [9.43, 6.233, 8.821], [3.481, 10.419, 5.636], [10.253, 1.352, 8.596], [2.067, 10.498, 9.424], [5.267, 6.353, 9.306], [2.72, 5.62, 6.115], [4.404, 9.008, 11.758], [0.314, 5.12, 10.883], [5.768, 1.746, 9.002], [7.169, 10.249, 9.882], [1.921, 0.757, 10.891], [7.583, 8.795, 5.836], [6.082, 9.27, 6.301], [5.913, 0.718, 10.264], [8.232, 9.915, 11.05], [9.68, 7.799, 9.313], [2.229, 6.995, 5.351], [9.159, 0.771, 10.965], [9.071, 9.065, 6.492], [2.196, 9.582, 5.066], [4.771, 10.104, 10.585], [1.453, 8.596, 7.391], [3.56, 4.339, 5.448], [8.786, 8.368, 10.586], [3.37, 10.364, 7.277], [0.703, 8.104, 9.843], [4.518, 7.212, 8.174], [3.714, 2.834, 6.135], [9.067, 3.487, 13.141], [0.859, 7.936, 14.907], [2.082, 2.398, 14.759], [5.11, 5.152, 13.417], [3.174, 1.355, 11.603], [9.892, 1.906, 10.085], [7.059, 5.644, 11.092], [3.457, 1.497, 5.205], [0.851, 10.335, 21.685], [4.355, 2.562, 21.893], [4.377, 9.286, 17.864], [0.562, 2.334, 14.1], [7.948, 9.062, 17.389], [7.854, 1.089, 23.274], [5.738, 3.641, 13.289], [7.85, 10.335, 21.687], [9.052, 6.885, 13.933], [4.387, 3.236, 18.314], [2.442, 3.873, 20.027], [6.102, 7.496, 23.705], [7.92, 5.144, 19.674], [4.353, 1.088, 23.272], [9.507, 2.977, 17.979], [6.212, 8.238, 18.128], [2.886, 7.796, 18.524], [2.602, 8.926, 22.169], [9.603, 3.68, 22.189], [9.6, 5.054, 23.658], [2.603, 2.239, 23.709], [9.41, 7.771, 18.366], [6.102, 8.926, 22.169], [1.068, 10.428, 19.362], [2.369, 2.9, 18.203], [6.166, 2.635, 17.45], [4.563, 5.872, 16.409], [4.224, 4.97, 19.554], [4.537, 10.524, 19.555], [7.851, 6.346, 23.284], [4.352, 6.346, 23.283], [5.915, 9.006, 19.994], [9.601, 7.495, 23.704], [6.101, 10.3, 23.636], [5.855, 1.178, 18.816], [2.6, 5.054, 23.658], [6.103, 3.678, 22.19], [3.025, 5.099, 17.673], [6.097, 4.3, 20.055], [10.975, 1.651, 18.415], [0.852, 6.345, 23.282], [2.799, 0.968, 14.861], [4.35, 5.086, 21.704], [0.853, 1.089, 23.272], [7.542, 6.9, 18.787], [0.636, 4.282, 18.058], [9.981, 9.221, 19.692], [0.851, 5.087, 21.703], [6.102, 5.054, 23.658], [7.852, 5.088, 21.703], [2.654, 9.181, 20.026], [0.852, 2.564, 21.894], [9.605, 10.298, 23.637], [2.601, 7.495, 23.703], [2.723, 6.424, 20.032], [4.352, 7.81, 21.888], [0.851, 7.809, 21.886], [9.602, 8.925, 22.17], [9.63, 6.368, 19.879], [9.448, 3.736, 19.951], [2.604, 3.678, 22.189], [9.603, 2.238, 23.711], [7.852, 7.809, 21.886], [7.854, 2.564, 21.895], [8.117, 1.643, 17.436], [7.786, 4.156, 17.902], [0.939, 5.498, 19.691], [6.105, 2.238, 23.712], [2.603, 10.301, 23.638], [0.98, 7.054, 18.302], [3.052, 7.334, 16.453], [4.347, 10.334, 21.684], [4.815, 6.658, 18.526], [7.35, 3.532, 11.881], [1.562, 9.495, 17.646], [0.981, 3.937, 12.535], [2.85, 1.152, 19.156], [9.532, 6.523, 16.761], [7.623, 10.746, 16.035], [1.186, 5.723, 16.295], [7.708, 9.544, 12.5], [2.006, 3.132, 16.17], [2.809, 3.222, 13.566], [5.879, 1.416, 15.845], [7.808, 5.588, 15.732], [5.548, 7.79, 11.5], [7.645, 7.413, 12.508], [0.47, 7.62, 12.317], [6.106, 7.154, 16.31], [5.838, 4.351, 16.248], [4.614, 1.525, 13.409], [2.487, 9.319, 15.616]]}, "notes_on_the_results": {"known_limit": "Where our DFT code holds a lanthanide's 4f shell in the core, it uses pslibrary's PAW files with an added f projector. That projector was set by agreement with VASP, so a repeat in VASP isn't wholly independent. "}, "run_times": ["melt and quench of 2 cells with the learned potential PET-MAD, 64 runs (164 atoms): 2,799 to 5,466 s each on 4 vCPUs (AMD EPYC, Intel Xeon).", "r²SCAN relaxation in our DFT code, 128 runs (164 atoms): 192 to 1,588 s each on 16 vCPUs (AMD EPYC, Intel Xeon).", "HSE06 single point in our DFT code, 4 runs (164 atoms): 889 to 1,066 s each on 16 vCPUs (Intel Xeon)."]}